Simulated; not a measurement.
{"formula": "Bi3TaO7", "space_group": "P-1", "property": "point defect", "of": {"defect": "interstitial Ta"}, "method": {"name": "DD-RSH-CAM supercell at one k-point, with the atoms held where r²SCAN left them after a search in PBEsol, and corrected for its size", "program": "VASP 6.6.1, with our DFT code for the band gap and the permittivities, and pydefect 0.10.1 for the correction"}, "notes": ["Charges from +5 to +1 were calculated, in a supercell of 66 atoms whose images lie 10.0 Å apart. There, at one mean-value k-point, away from Γ, VASP relaxed 13 defect structures with PBEsol, and then, with r²SCAN, the best at each charge that the defect held. A relaxation stops, often at its first step in the second functional, once it is predicted to gain under 4 meV more in the first or 8 meV in the second, and that gain is counted. One that runs out of steps may have up to 50 meV left. The size correction (after Kumagai and Oba) uses a static permittivity of 40 to 120 by axis.", "VASP then ran DD-RSH-CAM on five of the defect's structures and on the perfect cell, with the atoms held. Those are the states that were stable in r²SCAN or might become so, with any other spin that lay lowest in PBEsol but that neither of the two could hold, and the hybrid hasn't tested any other charge. The valence-band top is the perfect cell's highest level, moved by r²SCAN's step from its k-point to the true top, and the gap of 4.3 eV is DD-RSH-CAM's by our DFT code. These values leave out spin–orbit coupling, which narrows the ground state's gap by 0.37 eV. DD-RSH-CAM's share of exact exchange falls from 100% at short range to 17% at long range, which is the inverse of the crystal's electronic permittivity, and is half way between at 0.4 Å. Where a band edge is made of d levels whose shell isn't full, DD-RSH-CAM's gap can be far too wide: by 1 to 3 eV in the monoxides from MnO to NiO (Liu et al., 2020, J. Phys.: Condens. Matter 32, 015502). In our tests it is 0.7 eV too wide in TiO₂, whose shell is empty, and in LiCoO₂, whose cobalt has no moment, it is 6.5 eV where HSE06 gives 4.2.", "Each charge's spin was chosen at a k-point that splits degenerate levels, and in PBEsol unless another came close there, so a higher one may be the true one. Only its likeliest places were calculated, so a lower one may have been missed. Only the nearest neighbours are listed, so longer bonds may be left out.", "The remaining notes are on the crystal's structure and ground state.", "With spin–orbit coupling a gap in r²SCAN is usually too narrow, so it needn't be nearer the real one than the gap without."], "caution": "Some of these results are doubtful; see the notes after them.", "structure": {"cell": {"a": 6.668, "b": 6.979, "c": 7.626, "alpha": 73.2, "beta": 88.99, "gamma": 75.71}, "sites": [["Bi", "2i", 0.2596, 0.4903, 0.3798], ["Bi", "2i", 0.267, 0.5361, 0.8718], ["Bi", "2i", 0.4866, 0.0135, 0.7562], ["Ta", "1a", 0, 0, 0], ["Ta", "1b", 0, 0, 0.5], ["O", "2i", 0.0894, 0.9333, 0.7672], ["O", "2i", 0.1055, 0.6987, 0.1249], ["O", "2i", 0.1008, 0.6979, 0.5294], ["O", "2i", 0.2748, 0.0418, 0.4347], ["O", "2i", 0.2743, 0.0522, 0.0319], ["O", "2i", 0.4734, 0.3346, 0.1298], ["O", "2i", 0.4743, 0.3807, 0.689]], "relaxed_in": "r²SCAN", "starting_structure": "a guess, made by putting other elements into another crystal's structure, and relaxing or resizing it with learned potentials"}, "values": {"host_band_gap_eV": 4.31, "stable_charges": null, "transition_levels": [{"charges": "+5/+4", "above_valence_band_eV": 2.86, "below_conduction_band_eV": 1.44}, {"charges": "+4/+1", "above_valence_band_eV": 2.96, "below_conduction_band_eV": 1.34}, {"charges": "+1/0", "above_valence_band_eV": null, "below_conduction_band_eV": null}]}, "ground_state": {"method": "r²SCAN", "program": "our DFT code", "energy_above_hull_meV_per_atom": 0, "magnetic_order": "none"}, "notes_on_the_results": {"notes": ["The study in r²SCAN has these doubts. No charge more negative than +1 was calculated. The defect may rearrange again to take more carriers, so which of those are stable isn't known. The hybrid ran only on its structures, so a level beside a charge of 0 isn't settled here either.", "As the Fermi level rises through the gap, the defect's charge seems to go from +5 to +4, then +1, then 0. (+5/+4) lies 2.86 eV above the valence-band top and 1.44 eV below the conduction-band bottom. (+4/+1) lies 2.96 eV above the valence-band top and 1.34 eV below the conduction-band bottom. It takes more than one electron at once, but there the charge +3 lies 0.01 eV higher and +2 lies 0.10 eV higher, so near that a negative U isn't shown. (+1/0) isn't settled: at a charge of 0, its electron might trap itself in so polar a crystal, and no distortion that would trap it was calculated. It isn't known whether the defect can turn negative.", "Counting from the valence-band top, the study from r²SCAN's energies, in HSE06's gap of 3.7 eV, has (+5/+4) at 2.42 eV; (+4/+1) at 2.57 eV; (+1/0) not settled. That puts (+5/+4) 1.30 eV and (+4/+1) 1.16 eV below HSE06's conduction-band bottom. Not all of that study's levels are settled.", "At a charge of +4, with one unpaired electron and 63% of the atoms' spin on one Bi, it has 5 O at 1.86 to 2.02 Å, and 2 Bi atoms have moved 0.8 to 1.0 Å away from it. At a charge of +1, it has 5 O at 1.91 to 2.15 Å, and 2 Bi atoms have moved 0.9 to 1.0 Å away from it. At a charge of +5, it has 5 O at 1.86 to 2.07 Å, and 3 Bi atoms have moved 0.6 to 0.8 Å away from it.", "At a charge of +5, DD-RSH-CAM leaves a force of 1.0 eV/Å, net of any in the perfect cell, on an atom, so that state might gain up to some tenths of an eV by relaxing.", "At a charge of +5 and +1 at least one starting structure didn't settle, or rearranged the whole cell, and is left out. Where Ta has a partly filled d or f shell, its levels are less sure, since its structures and spins come from semilocal functionals, and a hybrid too can misplace such a shell. At a charge of +5 the correction for the cell's size is 1.3 eV. It takes the charge as a point, and hasn't been tested here at so high a charge, so what rests on that state is less sure than usual.", "The remaining notes are on the crystal's structure and ground state.", "Learned potentials relaxed some other structures of this formula and put them higher, and DFT didn't calculate them, so one may still be lower.", "Without spin–orbit coupling, a wide gap in r²SCAN of an oxide of Bi is typically within about 10% of the measured edge of absorption."], "on_the_method": {"known_error": "This sort of defect wasn't checked systematically, but donors' levels deeper than 0.1 eV were 0.4 eV from measured ones on average, and anion vacancies' 0.2 eV."}}, "run_times": {"this_property": ["Our DFT code, r²SCAN DFPT permittivity and Born charges with their ground state (22 atoms, 36 k-points, further k-points of its own for the field's response): 31 s on 16 vCPUs (AMD EPYC).", "Our DFT code, RPA@r²SCAN dielectric matrix at one q-point with its ground state (22 atoms, 2 k-points, 1,371 empty bands, 150 eV screening cutoff): 55 s on 16 vCPUs (Intel Xeon).", "Our DFT code, DD-RSH-CAM single point (22 atoms, 18 k-points): 52 s on 16 vCPUs (AMD EPYC).", "Our DFT code, DD-RSH-CAM's screened stand-in single point with band energies (22 atoms, 18 k-points, bands at 5 k-points): 3.6 min on 16 vCPUs (Intel Xeon).", "Our DFT code, r²SCAN single point (22 atoms, 36 k-points): 19 s on 4 vCPUs (AMD EPYC).", "Our DFT code, HSE06 single point with band energies (22 atoms, 18 k-points, bands at 5 k-points): 1.8 min on 16 vCPUs (AMD EPYC).", "Our DFT code, r²SCAN single point with band energies (22 atoms, 75 k-points, bands at 4 k-points): 15 s on 16 vCPUs (Intel Xeon).", "Our DFT code, r²SCAN DFPT Γ-point phonons, permittivity and Born charges with their ground state (22 atoms, 36 k-points, further k-points of its own for the field's response): 92 s on 16 vCPUs (AMD EPYC).", "Our DFT code, r²SCAN DFPT Γ-point phonons with their ground state (22 atoms, 120 k-points): 3.4 min on 16 vCPUs (AMD EPYC).", "pydefect, finite-size charge corrections, 23 runs: 2 to 4 s each on 4 vCPUs (Intel Xeon), summing to 58 s.", "Its runs, timed or not, include those on the perfect crystal, and the semilocal search for the defect's structures."]}}